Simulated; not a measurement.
{"series": "Ir(C2H4)2(acac)* → Ir(C2H4)(acac)* + C2H4* (acac is acetylacetonate, C5H7O2), on the clean faces of conductors", "what_changes": "the face", "about": "These values are gathered from the members' own records, and the series may have further members that aren't given here. A pair of members is compared in the methods that have both. The methods disagree on it if two put it in opposite orders, each by more than any stated margin, and it's otherwise too close to tell if one is within that margin. Signs are counted likewise. A percentage is null where the mean size is within the margin. Agreement between methods doesn't show that they're right.", "quantities": [{"quantity": "the reaction's energy, in eV", "methods_and_checks": ["Plane-wave PAW DFT. rev-vdW-DF2 made the structures and vibrations, from starts that learned potentials proposed, and r²SCAN+rVV10, optB88-vdW and RPBE are single points on those structures. optB88-vdW is close kin to rev-vdW-DF2, so their agreement shows little, and RPBE has no dispersion, so it binds large fragments too weakly. A star marks what is adsorbed. Each fragment is alone in its cell on a clean face, where a film that grows is crowded and rough. Energies are electronic, with no zero-point energy unless they say so. Against 9 binding energies of H, O and small molecules on Ru, Rh and Ir, derived from measurements, the mean absolute error was 0.33 eV (29% of the mean size) in rev-vdW-DF2, 0.49 (43%) in r²SCAN+rVV10, 0.33 (29%) in optB88-vdW and 0.29 (25%) in RPBE. In rev-vdW-DF2, all of them were too strong. RPBE's error is mostly that of NH₃ and two alkanes, which it binds too weakly or not at all. In rev-vdW-DF2, 7 differences between them of over 0.2 eV (0.61 on average) were 25% off, and 100% had the right sign. So rev-vdW-DF2 missed our pass mark (0.2 eV and 25%, with differences under 50% off and 85% right in sign). Trends between faces are barely tested. No measured case had a halogen, a precursor or a large ligand, or was on Mo or a compound. In all 26 whole reactions that were checked against tabulated enthalpies (of metal halides, carbonyls and RuO₄), all four methods put the way from the gaseous precursor to the film too far uphill, by a mean 1.6 to 1.9 eV a molecule (47% to 57% of the mean size). Their spread doesn't show this error, and how it's shared among the steps is unknown."], "members": [{"member": "Ir(100)", "rev-vdW-DF2": -1.24, "r²SCAN+rVV10": -1.31, "optB88-vdW": -1.21, "RPBE": -1.39}, {"member": "Ir(111)", "rev-vdW-DF2": -0.75, "r²SCAN+rVV10": -0.84, "optB88-vdW": -0.67, "RPBE": -0.84}, {"member": "Ir(211)", "rev-vdW-DF2": -2.37, "r²SCAN+rVV10": -2.45, "optB88-vdW": -2.33, "RPBE": -2.54}], "agreement": {"margin": 0.05, "all methods but RPBE": {"on_each_member's_sign": {"agree": 3, "disagree": 0}, "on_each_pair's_order": {"agree": 3, "disagree": 0}}, "all methods": {"on_each_member's_sign": {"agree": 3, "disagree": 0}, "on_each_pair's_order": {"agree": 3, "disagree": 0}}, "r²SCAN+rVV10 against rev-vdW-DF2": {"on_each_member's_sign": {"agree": 3, "disagree": 0}, "on_each_pair's_order": {"agree": 3, "disagree": 0}, "mean_difference": -0.08, "mean_absolute_difference_as_percent_of_the_mean_size": 5.5, "mean_absolute_difference_in_changes_between_members_as_percent_of_their_mean_size": 1.2}, "optB88-vdW against rev-vdW-DF2": {"on_each_member's_sign": {"agree": 3, "disagree": 0}, "on_each_pair's_order": {"agree": 3, "disagree": 0}, "mean_difference": 0.05, "mean_absolute_difference_as_percent_of_the_mean_size": 3.4, "mean_absolute_difference_in_changes_between_members_as_percent_of_their_mean_size": 3.1}, "RPBE against rev-vdW-DF2": {"on_each_member's_sign": {"agree": 3, "disagree": 0}, "on_each_pair's_order": {"agree": 3, "disagree": 0}, "mean_difference": -0.137, "mean_absolute_difference_as_percent_of_the_mean_size": 9.4, "mean_absolute_difference_in_changes_between_members_as_percent_of_their_mean_size": 4.9}}}, {"quantity": "the barrier, as the rise from the reactants to the highest of them, the top and the products, in eV", "methods_and_checks": ["Plane-wave PAW DFT. rev-vdW-DF2 made the structures and vibrations, from starts that learned potentials proposed, and r²SCAN+rVV10, optB88-vdW and RPBE are single points on those structures. optB88-vdW is close kin to rev-vdW-DF2, so their agreement shows little, and RPBE has no dispersion, so it binds large fragments too weakly. A star marks what is adsorbed. Each fragment is alone in its cell on a clean face, where a film that grows is crowded and rough. Energies are electronic, with no zero-point energy unless they say so. Against 15 barriers of small molecules on Ru, Rh, Ir and NiAl, derived from measurements (three are those of functionals that match molecular beams, one of them RPBE), the mean absolute error was 0.41 eV (46% of the mean size) in rev-vdW-DF2, 0.50 (55%) in r²SCAN+rVV10, 0.35 (39%) in optB88-vdW and 0.16 (18%) in RPBE. On average rev-vdW-DF2 put the 7 from the gas 0.56 eV (77%) too low, the 5 splittings on the surface 0.29 eV (31%) too low and the 3 recombinations 0.28 eV (22%) too high. In rev-vdW-DF2, 29 differences between them of over 0.2 eV (0.87 on average) were 58% off, and 86% had the right sign. So rev-vdW-DF2 missed our pass mark (0.2 eV and 25%, with differences under 50% off and 85% right in sign). RPBE met it. Trends between faces are barely tested. No measured case had a halogen, a precursor or a large ligand, or was on Mo or a silicide. In all 26 whole reactions that were checked against tabulated enthalpies (of metal halides, carbonyls and RuO₄), all four methods put the way from the gaseous precursor to the film too far uphill, by a mean 1.6 to 1.9 eV a molecule (47% to 57% of the mean size). Their spread doesn't show this error, and how it's shared among the steps is unknown."], "members": [{"member": "Ir(100)", "note": "On PET-MAD the molecule broke as it landed in 34 of 112 tries, so it probably also has a faster way to split than this one.", "rev-vdW-DF2": 0.16, "r²SCAN+rVV10": 0.19, "optB88-vdW": 0.15, "RPBE": 0.16}, {"member": "Ir(111)", "note": "The reactants are still whole on both sides of this saddle, so it only changes how they're bound. On PET-MAD the molecule broke as it landed in 23 of 112 tries, so it probably also has a faster way to split than this one.", "rev-vdW-DF2": 0.41, "r²SCAN+rVV10": 0.39, "optB88-vdW": 0.46, "RPBE": 0.54}, {"member": "Ir(211)", "note": "The reactants are still whole on both sides of this saddle, so it only changes how they're bound. On PET-MAD the molecule broke as it landed in 16 of 112 tries, so it probably also has a faster way to split than this one.", "rev-vdW-DF2": 0.22, "r²SCAN+rVV10": 0.33, "optB88-vdW": 0.14, "RPBE": 0.0}], "agreement": {"margin": 0.05, "all methods but RPBE": {"on_each_member's_sign": {"agree": 3, "disagree": 0}, "on_each_pair's_order": {"agree": 2, "disagree": 0, "too_close_to_tell": 1}}, "all methods": {"on_each_member's_sign": {"agree": 2, "disagree": 0, "too_close_to_tell": 1}, "on_each_pair's_order": {"agree": 2, "disagree": 1}}, "r²SCAN+rVV10 against rev-vdW-DF2": {"on_each_member's_sign": {"agree": 3, "disagree": 0}, "on_each_pair's_order": {"agree": 3, "disagree": 0}, "mean_difference": 0.04, "mean_absolute_difference_as_percent_of_the_mean_size": 20.3, "mean_absolute_difference_in_changes_between_members_as_percent_of_their_mean_size": 52.0}, "optB88-vdW against rev-vdW-DF2": {"on_each_member's_sign": {"agree": 3, "disagree": 0}, "on_each_pair's_order": {"agree": 2, "disagree": 0, "too_close_to_tell": 1}, "mean_difference": -0.0133, "mean_absolute_difference_as_percent_of_the_mean_size": 17.7, "mean_absolute_difference_in_changes_between_members_as_percent_of_their_mean_size": 52.0}, "RPBE against rev-vdW-DF2": {"on_each_member's_sign": {"agree": 2, "disagree": 0, "too_close_to_tell": 1}, "on_each_pair's_order": {"agree": 2, "disagree": 1}, "mean_difference": -0.03, "mean_absolute_difference_as_percent_of_the_mean_size": 44.3, "mean_absolute_difference_in_changes_between_members_as_percent_of_their_mean_size": 140.0}}}]}